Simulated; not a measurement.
{"film": "amorphous In–Ga–Zn oxide (In:Ga:Zn = 1:4:1)", "defect": "an oxygen vacancy", "method": "Plane-wave PAW DFT in VASP 6.6.1, with the potentials In_d, Ga_d_GW, Zn, O and H, at 450 eV, in a periodic amorphous cell of about 72 metal atoms, made self-consistent at the one k-point (¼, ¼, ¼). Each run begins with a rough one in PBEsol, which in a charged cell gives a BRMIX warning, as it starts from neutral atoms. Every run is a single point at a structure that r²SCAN relaxed in our DFT code, in a cell that a learned potential had quenched. A defect's structure is a minimum from a search about one site. It needn't be the lowest there, nor its charge the stable one. The cell has one defect for about 100 O, and a uniform background cancels any charge. Its O are matched to the perfect film's by the least movement, which also names any vacant site, and a distance from the defect is from the nearest of that site and its H. The O K edge is the absorption of X-rays by one O's 1s electron, in the dipole approximation, as the mean of three polarisations. The cell is made self-consistent, without spin, with a whole 1s electron or half of one taken from that O and from the cell, in the meta-GGA r²SCAN or LAK. With that density held, the empty levels are found at four special k-points. A line's energy is its level, plus the cost in total energy of the whole hole in the same functional, plus one constant for each method, which puts crystalline ZnO's highest peak at 537.6 eV, the median of seven published spectra, which span 1.1 eV. Lines are Gaussians, 1 eV wide at half height, and there are no vibrations or excitations of a second electron. Everything is for 528 to 548 eV. The edge is where the cross-section first reaches 0.25 Mb, the mean energy is weighted by it, and a peak is a maximum that stands out by 3% of the highest. An initial-state shift is the depth of r²SCAN's 1s level with no hole, less the mean in the perfect cell. For that, the levels of the half of the atoms that lie furthest from the defect are aligned with the perfect cell's. The O is the hydroxyl's, or at a vacancy the one within 4 Å whose level the vacancy changes most, up or down. It's compared with the O at the same site of the perfect film. A film's spectrum would be the mean over all its O. The initial-state shifts aren't corrected for the charged defect's periodic images or background. In, Ga and Zn count as bonded to O within 2.65, 2.35 and 2.5 Å, and to H within 2.45, 2.2 and 2.25, and H to O within 1.3.", "film's_making": "The film is modelled by 8 cubic, periodic and stoichiometric cells of 174 atoms, with no surface and no hydrogen of their own. A learned potential cooled each from a melt, at 10 K/ps from 1,900 to 700 K, at no pressure. r²SCAN relaxed the cells to zero pressure, though a cube keeps a shear stress of about 1 GPa, and aged them: it put a vacancy (neutral, and +2) or a proton at each O, or a hydride beside each metal atom, relaxed, undid that and relaxed again, and kept any form that was over 0.04 eV lower with no O–O or metal–metal bond. A wider search can still find lower ones. A sputtered or ALD film isn't made so, and its structure may differ.", "known_errors": "At three sites in r²SCAN with a whole hole, a 3×3×3 mesh in place of the four k-points changed the cross-section by 1% on average, and moved the edge and peaks by at most 0.1 eV, though a faint peak can come or go. No larger cell was tried, and no second code has repeated a spectrum.", "lab_check": "Six measured peaks of crystalline β-Ga₂O₃, In₂O₃ and Mg(OH)₂ were compared with our nearest ones. On the scale that we had fixed beforehand, from the highest peaks of ZnO and MgO, r²SCAN's with a whole hole were 1.0 eV off on average, or 30% of the peaks' spacing, which misses our bar of 15%. That matched different peaks of MgO, so after seeing the spectra we set the scale here on ZnO alone. On it the miss is 0.5 eV (15%) with a whole hole in either functional, which is no fresh test. Half a hole does as well on the oxides, but gives no separate first peak in the hydroxide. The heights weren't checked, and we found no measured spectrum of a film like these or of a defect.", "series": "O K edges: oxygen vacancies in amorphous In–Ga–Zn oxide (In:Ga:Zn = 1:4:1)", "cell": {"name": "cell 6, site 131", "atoms_with_no_defect": "In12 Ga48 Zn12 O102", "side_Å": 13.08, "film's_density_g/cm³": 5.53}, "charge": "+2", "metals_about_the_vacant_site_in_the_perfect_film": "Ga3", "atoms_within_4_Å_of_the_defect_or_described_below,_by_their_numbers_in_this_cell,_xyz_in_Å": "the vacant site: 0.00 0.00 0.00; O 92: 1.43 -1.07 0.49; Ga 52: 2.13 0.18 -0.73; Ga 53: 0.58 -0.72 2.07; O 84: 0.22 1.12 2.24; O 132: 1.55 1.14 -2.18; Ga 44: -2.60 0.78 -1.13; O 143: -1.34 1.35 -2.24; O 80: 2.47 1.57 0.47; Zn 65: 0.21 2.44 -1.71; O 124: -0.09 3.04 0.11; Ga 51: 1.16 2.46 1.38; O 102: -1.03 -1.44 2.49; O 154: -2.84 0.99 0.69; O 167: -0.13 -2.59 -1.73; O 119: -2.90 -1.02 -1.27; In 6: -1.76 1.69 2.28; Zn 63: -2.11 -2.79 -1.63; O 113: 3.56 -0.92 -1.21", "about_this_form": ["The perfect film here is a lower form of the cell, to which the search for this defect led.", "The film doesn't go back once this defect is undone, so its changes include a lasting rearrangement."], "O": "atom 143", "is": "the most changed O within 4 Å", "neighbours_(and_how_many_O_each_metal_has)": "Ga at 1.77 Å (4 O), Zn at 1.89 Å (3 O), Zn at 1.97 Å (4 O)", "from_the_defect_Å": 2.94, "in_the_perfect_film": "Ga at 1.82 Å (4 O), Zn at 1.87 Å (4 O), Zn at 1.95 Å (4 O)", "moved_from_there_Å": 0.17, "initial-state_shift_in_r²SCAN_eV": 0.21, "of_which_the_change_from_the_perfect_film_eV": 0.61, "absorption_in_the_perfect_film": {"cross-section_in_Mb_at_every_0.5_eV_from_528_eV": {"r²SCAN, whole hole": "0.00 0.00 0.00 0.00 0.00 0.01 0.03 0.09 0.19 0.31 0.45 0.59 0.73 0.86 1.02 1.21 1.27 1.20 1.14 1.00 0.82 0.69 0.61 0.56 0.44 0.32 0.28 0.28 0.29 0.31 0.32 0.31 0.28 0.27 0.31 0.33 0.34 0.35 0.35 0.36 0.37", "r²SCAN, half a hole": "0.00 0.00 0.00 0.00 0.00 0.02 0.06 0.11 0.17 0.25 0.36 0.48 0.58 0.65 0.79 1.01 1.17 1.31 1.47 1.47 1.28 1.06 0.96 0.82 0.60 0.46 0.41 0.40 0.41 0.43 0.40 0.35 0.31 0.34 0.37 0.39 0.39 0.38 0.38 0.39 0.39", "LAK, whole hole": "0.00 0.00 0.00 0.00 0.00 0.01 0.04 0.10 0.20 0.32 0.44 0.59 0.74 0.87 1.06 1.30 1.33 1.18 1.04 0.87 0.73 0.64 0.57 0.53 0.41 0.30 0.28 0.28 0.28 0.30 0.31 0.30 0.27 0.27 0.31 0.32 0.33 0.33 0.34 0.35 0.36"}, "peaks_in_eV_(and_Mb)": {"r²SCAN, whole hole": "535.9 (1.27), 543.0 (0.32)", "r²SCAN, half a hole": "537.2 (1.50)", "LAK, whole hole": "535.8 (1.35)"}, "edge_eV": {"r²SCAN, whole hole": 532.26, "r²SCAN, half a hole": 532.49, "LAK, whole hole": 532.21}, "mean_energy_eV": {"r²SCAN, whole hole": 538.38, "r²SCAN, half a hole": 538.81, "LAK, whole hole": 538.3}}, "absorption_with_the_defect": {"cross-section_in_Mb_at_every_0.5_eV_from_528_eV": {"r²SCAN, whole hole": "0.00 0.00 0.00 0.00 0.00 0.00 0.03 0.11 0.23 0.40 0.64 0.82 0.90 1.02 1.02 0.83 0.72 0.76 0.85 0.87 0.76 0.65 0.67 0.67 0.57 0.45 0.36 0.34 0.36 0.38 0.41 0.43 0.40 0.39 0.39 0.34 0.32 0.35 0.37 0.38 0.40", "r²SCAN, half a hole": "0.00 0.00 0.00 0.00 0.00 0.00 0.03 0.09 0.18 0.32 0.51 0.67 0.79 0.99 1.09 0.94 0.81 0.84 0.96 1.00 0.93 0.94 0.95 0.88 0.74 0.59 0.51 0.47 0.45 0.47 0.51 0.52 0.51 0.48 0.41 0.38 0.41 0.43 0.44 0.45 0.43", "LAK, whole hole": "0.00 0.00 0.00 0.00 0.00 0.01 0.05 0.15 0.26 0.44 0.71 0.90 0.97 1.00 0.89 0.72 0.69 0.77 0.84 0.81 0.69 0.63 0.66 0.63 0.52 0.42 0.35 0.33 0.34 0.36 0.39 0.41 0.40 0.39 0.36 0.31 0.31 0.36 0.38 0.38 0.38"}, "peaks_in_eV_(and_Mb)": {"r²SCAN, whole hole": "534.7 (1.05), 537.3 (0.88), 543.4 (0.43)", "r²SCAN, half a hole": "534.9 (1.09), 537.3 (1.01), 543.3 (0.52)", "LAK, whole hole": "534.4 (1.00), 537.1 (0.84), 539.1 (0.66), 543.4 (0.41)"}, "edge_eV": {"r²SCAN, whole hole": 532.07, "r²SCAN, half a hole": 532.27, "LAK, whole hole": 531.97}, "mean_energy_eV": {"r²SCAN, whole hole": 538.62, "r²SCAN, half a hole": 539.04, "LAK, whole hole": 538.52}}, "change_from_the_perfect_film_eV": {"edge": {"r²SCAN, whole hole": -0.19, "r²SCAN, half a hole": -0.23, "LAK, whole hole": -0.24}, "mean energy": {"r²SCAN, whole hole": 0.25, "r²SCAN, half a hole": 0.23, "LAK, whole hole": 0.22}}, "run_times": ["r²SCAN ground state, with core levels and field gradients, in VASP, 2 runs (173 to 174 atoms): 582 to 990 s each on 16 vCPUs (AMD EPYC, Intel Xeon).", "r²SCAN single point with a core hole, and its absorption at that density, in VASP, 2 runs (173 to 174 atoms): 2,737 to 3,454 s each on 16 vCPUs (AMD EPYC).", "r²SCAN single point with half a core hole, and its absorption at that density, in VASP, 2 runs (173 to 174 atoms): 2,252 to 2,391 s each on 16 vCPUs (AMD EPYC, Intel Xeon).", "LAK single point with a core hole, and its absorption at that density, in VASP, 2 runs (173 to 174 atoms): 2,655 to 2,968 s each on 16 vCPUs (AMD EPYC).", "LAK ground state, with core levels and field gradients, in VASP, 2 runs (173 to 174 atoms): 792 to 926 s each on 16 vCPUs (AMD EPYC)."]}